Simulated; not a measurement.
{"formula": "Y2TaRu5B2", "space_group": "P4/mbm", "property": "orbital make-up of the electronic states", "method": {"name": "r²SCAN, with Löwdin's projections of the states", "program": "our DFT code", "known_error": "In our tests on 61 crystals, our DFT code and VASP agreed within 0.05 eV on a centre and 1 point on a share nine times in ten, but another choice of orbitals often changes a share by 10 to 60% of itself, and typically moves a centre by 0.1 eV, or by 0.3 for an early metal's d and 0.7 for a metal's p."}, "notes": ["Our DFT code projects the states on free atoms' orbitals, made orthogonal by Löwdin's method, and our own script averages over energy, so counts and shares are approximate.", "A shell's centre is the mean energy of the middle 80% of its filled states, over all its element's atoms, and its marks are the means around their 10% and 90% points. Its count includes its share of the bonds, so a formally empty shell has one too.", "Energies are from the Fermi level, and states are counted down to −12 eV, or −17 for Y 4d, Ta 5d and B 2p. A shell may have gaps between its marks, so its centre is a mean and needn't be a level. Weight in a distant band can pull a mark far out, and the centre too.", "Densities of states are of both spins, and are converged to about 5%, except beside narrow peaks and in dips. Those at the Fermi level are averaged over about 0.1 eV, so beside a steep edge they take in its tail.", "The rest of the states lies in shells that aren't named, such as most elements' outer s, or in no orbital, as between the atoms. Most metals' empty p shells aren't projected on, so their neighbours' counts and shares take in part of that weight.", "The d shell of Y is wide enough to take in part of the neighbours' states, so its weight in the filled states and at the Fermi level can be too high.", "These states are calculated without spin–orbit coupling, which would split Ta 5d."], "structure": {"cell": {"a": 9.628, "c": 3.111}, "sites": [["Y", "4g", 0.175, 0.675, 0], ["Ta", "2a", 0, 0, 0], ["Ru", "2c", 0, 0.5, 0.5], ["Ru", "8j", 0.0708, 0.2178, 0.5], ["B", "4g", 0.3796, 0.8796, 0]], "relaxed_in": "r²SCAN", "starting_structure": "a calculated one from the Alexandria database"}, "values": {"filled_shells": {"Y 4d": {"electrons_per_atom": 2.1, "centre_eV": -2.44, "lower_mark_eV": -5.5, "upper_mark_eV": -0.6}, "Ta 5d": {"electrons_per_atom": 3.7, "centre_eV": -2.6, "lower_mark_eV": -4.4, "upper_mark_eV": -0.9}, "Ru 4d": {"electrons_per_atom": 7.3, "centre_eV": -2.27, "lower_mark_eV": -4.6, "upper_mark_eV": -0.6}, "B 2p": {"electrons_per_atom": 2.4, "centre_eV": -3.6, "lower_mark_eV": -5.3, "upper_mark_eV": -1.0}}, "states_at_the_fermi_level_per_eV_per_atom": 0.56, "mean_states_per_eV_per_atom_in_ranges_from_the_fermi_level": {"−1.5 to 0 eV": 1.16, "−0.3 to 0 eV": 0.68, "0 to 0.3 eV": 0.49, "0 to 1.5 eV": 0.28}, "shares_at_the_fermi_level_percent": {"Ru 4d": 63, "Y 4d": 10, "B 2p": 8, "Ta 5d": 6, "the rest": 13}, "states_at_the_fermi_level_per_eV_per_atom_of_its_element": {"Y 4d": 0.3, "Ta 5d": 0.34, "Ru 4d": 0.71, "B 2p": 0.22}}, "ground_state": {"method": "r²SCAN", "program": "our DFT code", "energy_above_hull_meV_per_atom": 0, "magnetic_order": "none"}, "notes_on_the_results": {"notes": ["Within 1.5 eV of the Fermi level the density of states, per eV and atom and averaged over about 0.1 eV, is highest (1.56) at −1.30 eV. Within 1.5 eV of the Fermi level it is lowest (0.098) at +0.80 eV."]}, "run_times": {"this_property": ["Our DFT code, r²SCAN single point with density of states (20 atoms, 176 k-points, 1,029-point k-mesh for the density of states): 34 s on 16 vCPUs (AMD EPYC)."]}}